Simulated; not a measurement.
{"series": "Core levels after adsorption of SiH2I2 on the bare nonpolar faces of hexagonal semiconductors", "what_changes": "the compound", "about": "These values are gathered from the members' own records, and the series may have further members that aren't given here. A pair of members is compared in the methods that have both. The methods disagree on it if two put it in opposite orders, each by more than any stated margin, and it's otherwise too close to tell if one is within that margin. Signs are counted likewise. A percentage is null where the mean size is within the margin. Agreement between methods doesn't show that they're right.", "quantities": [{"quantity": "Si 2p3/2 binding energy from the clean face's vacuum level, in eV", "methods_and_checks": ["Plane-wave PAW DFT in VASP 6.6.1, as the difference of total energies with and without a core hole, corrected on a surface for the hole's periodic images. Each functional takes the same structure, which r²SCAN+rVV10 in our DFT code relaxed, mostly from a learned potential's proposal. Each element's binding energies are tied to one measured line, so the functionals' agreement on their size shows little, and it's their changes between members that test them. The runs have a frozen core, and on our test molecules r²SCAN's 2p shifts of Al, Si, P and S were on average 6 to 7% larger than all-electron PySCF's, by up to 0.6 eV, and some metals' were off by as large a share or more. A small shift whose initial- and final-state parts nearly cancel can be off by a larger one. A member with unlike atoms of an element gives the sort that its note names. Unless the quantity names an element, that atom can be of another element from one member to the next, as the one that binds comes first. Outside metals each face has its own zero, its vacuum level, so a change of binding energy between faces includes that of their potentials, and spectra wouldn't show it as it stands. Members can differ in their site and coverage, and their own records have the known errors."], "members": [{"member": "bare AlN(10-10)", "note": "2p3/2 of Si in SiH2I2, bonded to 2 H and 2 I, and to N of the surface; its sort is unchecked against measurements", "r²SCAN": 106.83, "HSE06": 106.93, "PBEsol": 106.74}, {"member": "bare GaN(10-10)", "note": "2p3/2 of Si in SiH2I2, bonded to 2 H and 2 I; its own record has a doubt; its sort is unchecked against measurements. Its energy was slow to settle, probably as electrons drifted into a level that the hole pulls down, so every functional's value may include some or all of that transfer.", "HSE06": 107.66, "PBEsol": 107.38}]}, {"quantity": "shift from free SiH2I2's Si bonded to 2 H and 2 I, in eV", "methods_and_checks": ["Plane-wave PAW DFT in VASP 6.6.1, as the difference of total energies with and without a core hole, corrected on a surface for the hole's periodic images. Each functional takes the same structure, which r²SCAN+rVV10 in our DFT code relaxed, mostly from a learned potential's proposal. Each element's binding energies are tied to one measured line, so the functionals' agreement on their size shows little, and it's their changes between members that test them. The runs have a frozen core, and on our test molecules r²SCAN's 2p shifts of Al, Si, P and S were on average 6 to 7% larger than all-electron PySCF's, by up to 0.6 eV, and some metals' were off by as large a share or more. A small shift whose initial- and final-state parts nearly cancel can be off by a larger one. A member with unlike atoms of an element gives the sort that its note names. Unless the quantity names an element, that atom can be of another element from one member to the next, as the one that binds comes first. Outside metals each face has its own zero, its vacuum level, so a change of binding energy between faces includes that of their potentials, and spectra wouldn't show it as it stands. Members can differ in their site and coverage, and their own records have the known errors."], "members": [{"member": "bare AlN(10-10)", "note": "2p3/2 of Si in SiH2I2, bonded to 2 H and 2 I, and to N of the surface; counted from free SiH2I2's Si bonded to 2 H and 2 I; its sort is unchecked against measurements", "r²SCAN": -1.19, "HSE06": -1.15, "PBEsol": -1.23}, {"member": "bare GaN(10-10)", "note": "2p3/2 of Si in SiH2I2, bonded to 2 H and 2 I; counted from free SiH2I2's Si bonded to 2 H and 2 I; its own record has a doubt; its sort is unchecked against measurements. Its energy was slow to settle, probably as electrons drifted into a level that the hole pulls down, so every functional's value may include some or all of that transfer.", "HSE06": -0.42, "PBEsol": -0.59}]}, {"quantity": "I 3d5/2 binding energy from the clean face's vacuum level, in eV", "methods_and_checks": ["Plane-wave PAW DFT in VASP 6.6.1, as the difference of total energies with and without a core hole, corrected on a surface for the hole's periodic images. Each functional takes the same structure, which r²SCAN+rVV10 in our DFT code relaxed, mostly from a learned potential's proposal. Each element's binding energies are tied to one measured line, so the functionals' agreement on their size shows little, and it's their changes between members that test them. The runs have a frozen core, and on our test molecules r²SCAN's 2p shifts of Al, Si, P and S were on average 6 to 7% larger than all-electron PySCF's, by up to 0.6 eV, and some metals' were off by as large a share or more. A small shift whose initial- and final-state parts nearly cancel can be off by a larger one. A member with unlike atoms of an element gives the sort that its note names. Unless the quantity names an element, that atom can be of another element from one member to the next, as the one that binds comes first. Outside metals each face has its own zero, its vacuum level, so a change of binding energy between faces includes that of their potentials, and spectra wouldn't show it as it stands. Members can differ in their site and coverage, and their own records have the known errors."], "members": [{"member": "bare AlN(10-10)", "note": "3d5/2 of I in SiH2I2, bonded to Si, and to Al of the surface; its sort is unchecked against measurements", "r²SCAN": 624.9, "HSE06": 624.86, "PBEsol": 624.93}, {"member": "bare GaN(10-10)", "note": "3d5/2 of I in SiH2I2, bonded to Si, and to Ga of the surface; its sort is unchecked against measurements", "r²SCAN": 626.43, "HSE06": 626.44, "PBEsol": 626.34}], "agreement": {"margin": 0.1, "all methods": {"on_each_member's_sign": {"agree": 2, "disagree": 0}, "on_each_pair's_order": {"agree": 1, "disagree": 0}}, "HSE06 against r²SCAN": {"on_each_member's_sign": {"agree": 2, "disagree": 0}, "on_each_pair's_order": {"agree": 1, "disagree": 0}, "mean_difference": -0.015, "mean_absolute_difference_as_percent_of_the_mean_size": 0.0, "mean_absolute_difference_in_changes_between_members_as_percent_of_their_mean_size": 3.3}, "PBEsol against r²SCAN": {"on_each_member's_sign": {"agree": 2, "disagree": 0}, "on_each_pair's_order": {"agree": 1, "disagree": 0}, "mean_difference": -0.03, "mean_absolute_difference_as_percent_of_the_mean_size": 0.0, "mean_absolute_difference_in_changes_between_members_as_percent_of_their_mean_size": 7.8}}}, {"quantity": "shift from free SiH2I2's I bonded to Si, in eV", "methods_and_checks": ["Plane-wave PAW DFT in VASP 6.6.1, as the difference of total energies with and without a core hole, corrected on a surface for the hole's periodic images. Each functional takes the same structure, which r²SCAN+rVV10 in our DFT code relaxed, mostly from a learned potential's proposal. Each element's binding energies are tied to one measured line, so the functionals' agreement on their size shows little, and it's their changes between members that test them. The runs have a frozen core, and on our test molecules r²SCAN's 2p shifts of Al, Si, P and S were on average 6 to 7% larger than all-electron PySCF's, by up to 0.6 eV, and some metals' were off by as large a share or more. A small shift whose initial- and final-state parts nearly cancel can be off by a larger one. A member with unlike atoms of an element gives the sort that its note names. Unless the quantity names an element, that atom can be of another element from one member to the next, as the one that binds comes first. Outside metals each face has its own zero, its vacuum level, so a change of binding energy between faces includes that of their potentials, and spectra wouldn't show it as it stands. Members can differ in their site and coverage, and their own records have the known errors."], "members": [{"member": "bare AlN(10-10)", "note": "3d5/2 of I in SiH2I2, bonded to Si, and to Al of the surface; counted from free SiH2I2's I bonded to Si; its sort is unchecked against measurements", "r²SCAN": -1.74, "HSE06": -1.78, "PBEsol": -1.72}, {"member": "bare GaN(10-10)", "note": "3d5/2 of I in SiH2I2, bonded to Si, and to Ga of the surface; counted from free SiH2I2's I bonded to Si; its sort is unchecked against measurements", "r²SCAN": -0.21, "HSE06": -0.21, "PBEsol": -0.31}], "agreement": {"margin": 0.1, "all methods": {"on_each_member's_sign": {"agree": 2, "disagree": 0}, "on_each_pair's_order": {"agree": 1, "disagree": 0}}, "HSE06 against r²SCAN": {"on_each_member's_sign": {"agree": 2, "disagree": 0}, "on_each_pair's_order": {"agree": 1, "disagree": 0}, "mean_difference": -0.02, "mean_absolute_difference_as_percent_of_the_mean_size": 2.1, "mean_absolute_difference_in_changes_between_members_as_percent_of_their_mean_size": 2.6}, "PBEsol against r²SCAN": {"on_each_member's_sign": {"agree": 2, "disagree": 0}, "on_each_pair's_order": {"agree": 1, "disagree": 0}, "mean_difference": -0.04, "mean_absolute_difference_as_percent_of_the_mean_size": 6.2, "mean_absolute_difference_in_changes_between_members_as_percent_of_their_mean_size": 7.8}}}, {"quantity": "shift from the substrate's own line, of a surface atom that the species has changed, in eV", "methods_and_checks": ["Plane-wave PAW DFT in VASP 6.6.1, as the difference of total energies with and without a core hole, corrected on a surface for the hole's periodic images. Each functional takes the same structure, which r²SCAN+rVV10 in our DFT code relaxed, mostly from a learned potential's proposal. Each element's binding energies are tied to one measured line, so the functionals' agreement on their size shows little, and it's their changes between members that test them. The runs have a frozen core, and on our test molecules r²SCAN's 2p shifts of Al, Si, P and S were on average 6 to 7% larger than all-electron PySCF's, by up to 0.6 eV, and some metals' were off by as large a share or more. A small shift whose initial- and final-state parts nearly cancel can be off by a larger one. A member with unlike atoms of an element gives the sort that its note names. Unless the quantity names an element, that atom can be of another element from one member to the next, as the one that binds comes first. Outside metals each face has its own zero, its vacuum level, so a change of binding energy between faces includes that of their potentials, and spectra wouldn't show it as it stands. Members can differ in their site and coverage, and their own records have the known errors."], "members": [{"member": "bare AlN(10-10)", "note": "2p3/2 of surface Al bonded to 3 N, and to I of the species; its sort is unchecked against measurements", "r²SCAN": 0.43, "HSE06": 0.46, "PBEsol": 0.4}, {"member": "bare GaN(10-10)", "note": "2p3/2 of surface Ga bonded to 3 N, and to I of the species; its sort is unchecked against measurements", "r²SCAN": 0.54, "HSE06": 0.6}]}]}